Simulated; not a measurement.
{"formula": "CuAl2O4", "space_group": "Cm", "property": "magnetic moments under pressure", "method": {"name": "r²SCAN, from cells of slightly less and more volume with the shape and atoms relaxed, at 0 K", "program": "dft", "known_error": "In our tests of r²SCAN on three strongly magnetic metals, the net moment's fall with pressure was within 12% of the measured one in two of them, but three times too small in YFe₂, and in 29 crystals whose d ln m/d ln V was 1 or more, another meta-GGA found no magnetic order in half, and typically differed by a factor of two in the rest."}, "notes": ["The remaining notes are on the crystal's structure and ground state.", "Without a U, r²SCAN can turn an insulating oxide or halide with moments into a metal.", "r²SCAN can give a metal moments that are too large, or that the real one lacks, and can choose the wrong order."], "caution": "The crystal's structure or ground state is in some doubt; see the notes after the results.", "values": {"log_moment_slope_with_log_volume": 0.06, "hydrostatic_bulk_modulus_GPa": 205}, "structure": {"cell": {"a": 9.804, "b": 5.725, "c": 14.032, "beta": 91.02}, "sites": [["Cu", "2a", 0, 0, 0], ["Cu", "2a", 0.0028, 0, 0.2468], ["Cu", "2a", 0.0116, 0, 0.6228], ["Cu", "2a", 0.3395, 0, 0.2873], ["Cu", "2a", 0.3493, 0, 0.9203], ["Cu", "2a", 0.678, 0, 0.5845], ["Al", "2a", 0.1729, 0, 0.4582], ["Al", "2a", 0.3472, 0, 0.6677], ["Al", "2a", 0.5019, 0, 0.1228], ["Al", "2a", 0.6736, 0, 0.3374], ["Al", "2a", 0.6752, 0, 0.9593], ["Al", "2a", 0.8468, 0, 0.7947], ["Al", "4b", 0.0996, 0.2519, 0.7926], ["Al", "4b", 0.2521, 0.2476, 0.125], ["Al", "4b", 0.427, 0.2542, 0.4582], ["O", "2a", 0.0068, 0, 0.388], ["O", "2a", 0.0183, 0, 0.8557], ["O", "2a", 0.1785, 0, 0.7161], ["O", "2a", 0.1836, 0, 0.1976], ["O", "2a", 0.3302, 0, 0.0544], ["O", "2a", 0.3443, 0, 0.5349], ["O", "2a", 0.5019, 0, 0.3847], ["O", "2a", 0.5317, 0, 0.8676], ["O", "2a", 0.6715, 0, 0.2076], ["O", "2a", 0.6815, 0, 0.7245], ["O", "2a", 0.8186, 0, 0.0525], ["O", "2a", 0.8574, 0, 0.5316], ["O", "4b", 0.0869, 0.2268, 0.5327], ["O", "4b", 0.0957, 0.285, 0.0471], ["O", "4b", 0.2562, 0.283, 0.8745], ["O", "4b", 0.2602, 0.2408, 0.3841], ["O", "4b", 0.4145, 0.2259, 0.1971], ["O", "4b", 0.4317, 0.2555, 0.7152]], "relaxed_in": "r²SCAN", "starting_structure": "a calculated one from the Alexandria database"}, "ground_state": {"method": "r²SCAN", "program": "dft", "energy_above_hull_meV_per_atom": 68, "magnetic_order": "ferromagnetic", "kind_of_order_is_decided_in_this_method": false}, "notes_on_the_results": {"notes": ["With 2% less and more volume (steps of 0.02 in ln V), and the shape and atoms relaxed, in the same magnetic order, the pressure changes by +4.28 and −3.92 GPa, which is a bulk modulus of 205 GPa. Each 1% of volume changes a by 0.36%, b by 0.32% and c by 0.32%, and the angles too.", "The integral of the spin density's size, which is 0.15 μB per atom, changes by −0.11% when squeezed and by +0.13% when stretched, so d ln m/d ln V is 0.06. The net moment doesn't change.", "The remaining notes are on the crystal's structure and ground state.", "The crystal's relaxation began in space group P3m1 with 42 atoms in the primitive cell, and didn't keep that symmetry.", "The magnetic order is undecided, since the lowest states are too close to rank with confidence.", "The ground state's Fermi level lies about 0.9 eV below a gap of about 2.4 eV, with 6 holes between them for every 42 atoms."]}, "run_times": {"this_property": ["r²SCAN relaxation in a fixed cell, 9 runs (42 atoms, 243 k-points, spin-polarised): from 3.8 min (2 steps) to 11 min (7 steps) on 16 vCPUs (AMD EPYC), summing to 61 min."]}}